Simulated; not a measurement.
{"formula": "Ba3U2O7", "space_group": "C2", "property": "relaxed structure and formation energy", "method": {"name": "r²SCAN+U (U = 1 eV on uranium)", "program": "dft", "known_error": "On oxides and halides of Ce and uranium in our tests, it missed measured formation enthalpies by 0.04 eV per atom on average."}, "notes": ["A learned potential took the relaxation's first steps, and DFT finished it. No distortion of lower symmetry was looked for, except any that an order of spins or orbitals brings, so the crystal may be unstable against one.", "The values with spin–orbit coupling rest on a further run, with no atom moved and the spins started along c. All the others leave it out.", "The hull is built from a list of measured and predicted phases of these elements, in the same method. Most of those were relaxed by a learned potential and then loosely by DFT, which in a few left the potential's cell as it was.", "The energies of the metals with a U, and of O₂, F₂ and Cl₂, each have a shift that is fitted to measured formation enthalpies.", "A label such as Ba1 counts that element's sites, in the structure's order.", "The formation energy is relative to bcc Ba, uranium's fitted energy and O₂'s fitted energy.", "The moments on uranium are the spins alone, without the orbital moment, which opposes the spin and is usually as large or larger. The real moments on uranium, and their order, may be quite different, or they may vanish.", "Uranium has no stable isotope, so this crystal is radioactive.", "The formation energy isn't corrected for spin–orbit coupling.", "In our tests on UO₂, CeO₂ and CeF₃, the gap in r²SCAN+U was about 1 to 3 eV too narrow (against the measured gaps in Chen and Kaltsoyannis, J. Phys. Chem. C 126, 11426, 2022; Lukens et al., Chemical Science, 2023; and Itoh et al., Journal of Luminescence, 2009).", "With spin–orbit coupling a gap in r²SCAN+U is usually too narrow, so it needn't be nearer the real one than the gap without.", "r²SCAN+U can choose the wrong magnetic order, or give one to a crystal that really has none."], "caution": "Some of these results are doubtful; see the notes after them.", "values": {"formation_energy_eV_per_atom": -3.311, "energy_above_hull_meV_per_atom": 42, "band_gap_eV": 0.99, "gap_is_direct": true, "least_direct_gap_eV": 0.99, "density_g_per_cm3": 7.41, "volume_Å3_per_atom": 18.69, "magnetic_order": "ferromagnetic", "kind_of_order_is_decided_in_this_method": false, "net_moment_μB_per_formula_unit": 4.0, "band_gap_with_spin_orbit_eV": 0.79, "dimensions_of_bonding": 3, "is_polar": true, "nearest_neighbours_Å": {"U–O": 2.23, "Ba–O": 2.52}, "neighbours": {"Ba1": "12 O at 2.89 to 3.48 Å [BaO₁₂ cuboctahedron]", "Ba2": "9 O (1 at 2.52 and 8 at 2.89 to 3.44 Å)", "U": "6 O (1 at 2.23, 2 at 2.24 and 3 at 2.25 Å) [UO₆ octahedron, angles 85 to 96°]", "O1": "2 U at 2.25 Å (170° apart) and 4 Ba (2 at 2.89 and 2 at 3.48 Å)", "O2 and O3": "2 U at 2.24 to 2.25 Å (175 to 178° apart) and 4 Ba at 2.89 to 3.35 Å", "O4": "1 U at 2.23 Å and 5 Ba (1 at 2.52 and 4 at 2.93 to 3.44 Å)"}, "shortest_distances_of_other_pairs_Å": {"Ba–U": 3.64}, "lowest_mixture_of_other_formulas": [{"formula": "Ba2UO4", "space_group": "Pbam", "share_of_atoms": 0.583, "formation_energy_eV_per_atom": -3.29, "structure_is_from": "Alexandria"}, {"formula": "BaUO3", "space_group": "Pnma", "share_of_atoms": 0.417, "formation_energy_eV_per_atom": -3.439, "structure_is_from": "the Materials Project"}], "energy_above_that_mixture_meV_per_atom": 42}, "structure": {"cell": {"a": 22.712, "b": 4.489, "c": 4.484, "beta": 101.13}, "sites": [["Ba", "2a", 0, 0, 0], ["Ba", "4c", 0.187, 0.9376, 0.1707], ["U", "4c", 0.1005, 0.4501, 0.6002], ["O", "2b", 0, 0.407, 0.5], ["O", "4c", 0.0975, 0.4316, 0.0992], ["O", "4c", 0.0998, 0.9491, 0.6071], ["O", "4c", 0.2002, 0.4727, 0.7297]], "relaxed_in": "r²SCAN+U (U = 1 eV on uranium)", "before_relaxation": {"source": "a calculated one from the Alexandria database", "space_group": "I4/mmm", "cell": {"a": 4.465, "c": 22.485}, "sites": [["Ba", "2a", 0, 0, 0], ["Ba", "4e", 0, 0, 0.1871], ["U", "4e", 0, 0, 0.4004], ["O", "2b", 0, 0, 0.5], ["O", "4e", 0, 0, 0.3025], ["O", "8g", 0, 0.5, 0.0976]]}}, "notes_on_the_results": {"notes": ["The crystal's relaxation began in space group I4/mmm with 12 atoms in the primitive cell, and didn't keep that symmetry.", "Through its 12 O, Ba1 shares faces with 6 Ba and 8 U, and corners with 12 Ba. Through its 9 O, Ba2 shares faces with 5 Ba and 4 U, edges with 4 Ba, and corners with 8 Ba and 1 U. Through its 6 O, U shares faces with 8 Ba, and corners with 1 Ba and 5 U (U–O–U 170 to 178°).", "No other structure of this formula was found to lie lower.", "The magnetic order is undecided, since the lowest states are too close to rank with confidence.", "Occupations of the f shells' natural orbitals, out of 1 for each spin, with U = 1 eV on uranium: U, majority 0.98 × 2, 0.16, 0.14, 0.09, 0.05 × 2 and minority 0.11, 0.10 × 2, 0.05 × 2, 0.04, 0.00. These 5f orbitals are found without spin–orbit coupling, which would mix them, so the real states are combinations of them.", "The electrons with a U may settle in several states, and this is the lowest that a search found in this cell. The orbitals with a U have less symmetry than the starting structure, and the atoms were free to follow. An order of f orbitals can distort a crystal far more here than it really does.", "The band gap is direct, at the zone-boundary point k = (1, 0, 0). Both edges of the gap belong to the majority spin. The valence bands are as high at Γ, to within 0.01 eV. Here k is in the reciprocal axes of the conventional cell."]}, "run_times": {"relaxation_and_ground_state": ["The learned potential PET-OMat, first guess at the structure, which DFT may not use (12 atoms): 9 s on 4 vCPUs (Intel Xeon).", "r²SCAN+U single point, 11 runs (12 atoms): from 33 s (60 k-points, light settings) to 3.7 min (35 k-points, spin-polarised) on 4 vCPUs (Intel Xeon), summing to 17 min.", "r²SCAN+U single point, 14 runs (spin-polarised): from 19 s (24 atoms, 36 k-points, light settings) to 2.9 min (48 atoms, 36 k-points, light settings) on 16 vCPUs, summing to 13 min.", "r²SCAN+U search for the lowest filling of the orbitals, 3 runs (12 atoms, spin-polarised, light settings): from 75 s (20 k-points) to 3.8 min (25 k-points) on 4 vCPUs (Intel Xeon), summing to 6.4 min.", "r²SCAN+U relaxation, 5 runs (spin-polarised): from 65 s (12 atoms, 80 k-points, 2 steps) to 5.2 min (12 atoms, 100 k-points, 17 steps) on 16 vCPUs, summing to 16 min.", "r²SCAN+U relaxation, unconverged (12 atoms, 80 k-points, spin-polarised, 30 steps): 7.2 min on 16 vCPUs (AMD EPYC).", "r²SCAN+U single point with band energies, 2 runs (12 atoms, 200 k-points, spin-polarised): 43 s (bands at 10 k-points) and 62 s (bands at 138 k-points) on 16 vCPUs (AMD EPYC).", "r²SCAN+U single point with band energies (12 atoms, 60 k-points, bands at 16 k-points, spin-polarised): 3.6 min on 4 vCPUs (Intel Xeon).", "r²SCAN+U+SOC single point with band energies, 2 runs (12 atoms, 60 k-points): 2.9 min (bands at 16 k-points) and 8.4 min (with a search for the band edges over many further k-points) on 16 vCPUs (AMD EPYC).", "Together these used 15 vCPU-hours."]}}